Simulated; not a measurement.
{"formula": "Tl2HgThBr6", "space_group": "R3", "property": "refractive index and optical absorption", "method": {"name": "r²SCAN with spin–orbit coupling, by independent particles, with the shift that would give HSE06's gap without the coupling, and without excitons, local fields or phonons", "program": "dft", "known_error": "In our tests it missed 15 measured gaps of compounds of Tl, Pb or Bi by 0.4 eV on average, mostly too low, and eight refractive indices were 4% too high."}, "notes": ["Each transition is smeared by 0.1 eV, which limits how well an onset is placed.", "In our tests on five halides of Tl or Pb, HSE06's gap with the coupling was 0.4 to 1.0 eV narrower than the measured one.", "The remaining notes are on the crystal's structure and ground state.", "Without spin–orbit coupling, the gap in r²SCAN+rVV10 of a halide of Tl or Pb is typically about 10% too narrow.", "With spin–orbit coupling a gap in r²SCAN+rVV10 is usually too narrow, so it needn't be nearer the real one than the gap without."], "caution": "The crystal's structure or ground state is in some doubt; see the notes after the results.", "values": {"refractive_index_at_long_wavelengths": 1.97, "electronic_permittivity": 3.88, "refractive_index_at_589_nm": 2.05, "refractive_index_at_589_nm_by_polarisation": {"across c": 2.02, "along c": 2.12}, "birefringence_at_long_wavelengths": 0.08, "birefringence_at_589_nm": 0.103, "abbe_number": 15, "onset_of_direct_absorption_at_1_per_μm_eV": 3.8, "onset_above_band_gap_eV": 0.08, "onset_of_direct_absorption_at_10_per_μm_eV": 3.98, "direct_absorption_at_589_nm_per_μm": 0, "efficiency_of_an_ideal_solar_cell_0.5_μm_thick_by_direct_absorption_percent": 0.2}, "structure": {"cell": {"a": 7.743, "c": 23.681}, "sites": [["Tl", "3a", 0, 0, 0], ["Tl", "3a", 0, 0, 0.4675], ["Hg", "3a", 0, 0, 0.145], ["Th", "3a", 0, 0, 0.6399], ["Br", "9b", 0.007, 0.4052, 0.2368], ["Br", "9b", 0.0748, 0.7346, 0.3761]], "relaxed_in": "r²SCAN+rVV10", "starting_structure": "a calculated one from the Alexandria database"}, "ground_state": {"method": "r²SCAN+rVV10", "program": "dft", "energy_above_hull_meV_per_atom": 109, "magnetic_order": "none"}, "notes_on_the_results": {"notes": ["Every transition is moved up by 0.44 eV, which without the coupling would make the least direct gap 4.13 eV, as in HSE06. The coupling narrows r²SCAN's least direct gap by 0.33 eV, to 3.36 eV, which the shift makes 3.80 eV. It narrows r²SCAN's band gap by 0.30 eV, and the same change turns the 4.02 eV in HSE06 into 3.72 eV.", "The polarisations' onsets lie close together: their spread, from where one reaches 1 per μm to where all do, is 0.01 eV.", "Up to 11 eV, the mean ε₂, smoothed by 0.1 eV, has peaks of 5.6 at 5.9 eV and 3.0 at 10.0 eV.", "Without the coupling, by the same functional and shift, absorption would reach 1 per μm at 4.13 eV, which is 0.11 eV above its band gap of 4.02 eV; the index at 589 nm would be 2.03; the Abbe number would be 17.3; a film's efficiency would be 0.0%.", "The remaining notes are on the crystal's structure and ground state.", "The crystal's relaxation moved far from the starting structure."]}, "run_times": {"this_property": ["r²SCAN single point, 2 runs (10 atoms): 12 s (25 k-points) and 28 s (100 k-points) on 4 vCPUs (Intel Xeon).", "r²SCAN single point with band energies (10 atoms, 25 k-points, bands at 53 k-points): 14 s on 16 vCPUs (Intel Xeon).", "r²SCAN single point with band energies, 2 runs (10 atoms, 25 k-points): 24 s (bands at 21 k-points) and 31 s (bands at 25 k-points) on 4 vCPUs (Intel Xeon).", "HSE06 single point with band energies (10 atoms, 16 k-points, bands at 4 k-points): 51 s on 16 vCPUs (Intel Xeon).", "r²SCAN+SOC single point with band energies (10 atoms, 25 k-points, with a search for the band edges over many further k-points): 14 s on 16 vCPUs (Intel Xeon).", "r²SCAN+SOC single point with independent-particle optics (10 atoms, 50 k-points, 1,350-point k-mesh for the optics, 262 bands): 19 min on 16 vCPUs (Intel Xeon).", "r²SCAN single point with independent-particle optics (10 atoms, 50 k-points, 1,350-point k-mesh for the optics, 131 bands): 1.8 min on 16 vCPUs (Intel Xeon).", "r²SCAN single point with independent-particle optics (10 atoms, 50 k-points, 131 bands, k·p interpolation between the k-points): 91 s on 4 vCPUs (Intel Xeon).", "Together these used 6.0 vCPU-hours."]}}